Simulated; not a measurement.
{"series": "HfO2 with 2 Nd on cation sites and 1 anion vacancy, in a cell of 32 formula units, as a (111) film", "what_changes": "the strain", "about": "These values are gathered from the members' own records, and the series may have further members that aren't given here. A pair of members is compared in the methods that have both. The methods disagree on it if two put it in opposite orders, each by more than any stated margin, and it's otherwise too close to tell if one is within that margin. Signs are counted likewise. A percentage is null where the mean size is within the margin. Agreement between methods doesn't show that they're right.", "quantities": [{"quantity": "the tetragonal (P4₂/nmc) phase's energy over that of the polar phase in the film's named orientation, in meV per formula unit"}, {"quantity": "the best-oriented polar phase's energy over that of the polar phase in the film's named orientation, in meV per formula unit"}, {"quantity": "the polar phase's gap, in eV", "methods_and_checks": ["DFT, from structures that the learned potential PET-MAD proposed. Each semilocal functional has its own relaxations, and any other method is a single point on those of r²SCAN+rVV10. A film is a bulk cell, strained from its own composition's stress-free polar phase. The gap counts a defect's level. The nearest checks against measurements follow. The HSE06 gap, against a film of Hf0.5Zr0.5O2: 6% too high on 1 value (mark 10%). This met our marks."], "agreement": {"margin": 0.03, "all methods": {"on_each_pair's_order": {"agree": 3, "disagree": 0}}, "r²SCAN against r²SCAN+rVV10": {"on_each_pair's_order": {"agree": 3, "disagree": 0}, "mean_difference": 0.07, "mean_absolute_difference_as_percent_of_the_mean_size": 1.8}, "PBEsol against r²SCAN+rVV10": {"on_each_pair's_order": {"agree": 3, "disagree": 0}, "mean_difference": -0.433, "mean_absolute_difference_as_percent_of_the_mean_size": 10.9}, "LDA against r²SCAN+rVV10": {"on_each_pair's_order": {"agree": 3, "disagree": 0}, "mean_difference": -0.473, "mean_absolute_difference_as_percent_of_the_mean_size": 11.9}, "HSE06 against r²SCAN+rVV10": {"on_each_pair's_order": {"agree": 3, "disagree": 0}, "mean_difference": 1.1, "mean_absolute_difference_as_percent_of_the_mean_size": 27.6}}}, {"quantity": "the barrier to uniform reversal by the tetragonal structure, in meV per formula unit"}, {"quantity": "the barrier to uniform reversal across the cation planes, in meV per formula unit"}, {"quantity": "the barrier on the lowest free path found, in meV per formula unit"}, {"quantity": "the polarisation that reverses by the tetragonal structure, in μC/cm²", "methods_and_checks": ["DFT, from structures that the learned potential PET-MAD proposed. Each semilocal functional has its own relaxations, and any other method is a single point on those of r²SCAN+rVV10. A film is a bulk cell, strained from its own composition's stress-free polar phase. The nearest checks against measurements follow, for r²SCAN+rVV10. The polarisation by the tetragonal route, against spontaneous ones inferred from Y-doped HfO2 films: 12% off on 3 values (mark 20%). This met our marks. That polarisation, against √3 times the remanent one of (111) HfO2 films with Ce, Y or Zr: 2.1 times as large on 5 values (mark 20%); the changes are 46% off; 2 of 2 go the right way. This missed our marks. A remanent value counts only the part of a film that is polar and switches."], "agreement": {"margin": 0.3, "all methods": {"on_each_pair's_order": {"agree": 3, "disagree": 0}}, "r²SCAN against r²SCAN+rVV10": {"on_each_pair's_order": {"agree": 3, "disagree": 0}, "mean_difference": -2.2, "mean_absolute_difference_as_percent_of_the_mean_size": 4.6}, "PBEsol against r²SCAN+rVV10": {"on_each_pair's_order": {"agree": 3, "disagree": 0}, "mean_difference": 0.0667, "mean_absolute_difference_as_percent_of_the_mean_size": 0.3}, "LDA against r²SCAN+rVV10": {"on_each_pair's_order": {"agree": 3, "disagree": 0}, "mean_difference": 2.4, "mean_absolute_difference_as_percent_of_the_mean_size": 5.1}}}, {"quantity": "the polarisation that reverses across the cation planes, in μC/cm²", "methods_and_checks": ["DFT, from structures that the learned potential PET-MAD proposed. Each semilocal functional has its own relaxations, and any other method is a single point on those of r²SCAN+rVV10. A film is a bulk cell, strained from its own composition's stress-free polar phase. The nearest checks against measurements follow, for r²SCAN+rVV10. The polarisation by the tetragonal route, against spontaneous ones inferred from Y-doped HfO2 films: 12% off on 3 values (mark 20%). This met our marks. That polarisation, against √3 times the remanent one of (111) HfO2 films with Ce, Y or Zr: 2.1 times as large on 5 values (mark 20%); the changes are 46% off; 2 of 2 go the right way. This missed our marks. A remanent value counts only the part of a film that is polar and switches."], "agreement": {"margin": 0.3, "all methods": {"on_each_pair's_order": {"agree": 3, "disagree": 0}}, "r²SCAN against r²SCAN+rVV10": {"on_each_pair's_order": {"agree": 3, "disagree": 0}, "mean_difference": 1.67, "mean_absolute_difference_as_percent_of_the_mean_size": 2.5}, "PBEsol against r²SCAN+rVV10": {"on_each_pair's_order": {"agree": 3, "disagree": 0}, "mean_difference": 0.333, "mean_absolute_difference_as_percent_of_the_mean_size": 0.5}, "LDA against r²SCAN+rVV10": {"on_each_pair's_order": {"agree": 3, "disagree": 0}, "mean_difference": -0.2, "mean_absolute_difference_as_percent_of_the_mean_size": 0.6}}}]}